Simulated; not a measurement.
{"formula": "V5Co", "space_group": "Cmmm", "property": "magnetic ordering temperature, exchange couplings and magnons", "method": {"name": "r²SCAN linear response, with a classical Monte Carlo", "program": "The DFT code and UppASD 6.0.2"}, "notes": ["The spins are turned slightly, with all the electrons free to relax, and the energy is mapped on E = −Σ J e·e over pairs of unit vectors, so a positive J favours parallel spins.", "The response is on a k-mesh of 1,152 points, with 72 empty bands and a smearing of 0.1 eV.", "The Curie–Weiss temperature is much rougher than an ordering temperature, and can have the wrong sign where couplings compete.", "A coupling's neighbours are the number of such pairs that an atom of its first site has, on average.", "An element's sites are numbered as they come in the structure.", "The remaining notes are on the crystal's structure and ground state.", "r²SCAN puts the magnetic metals Cr, Fe and Co too low in energy beside many of their compounds, so one that has been made can seem unstable, most of all where that element is among its competing phases.", "r²SCAN can give a metal moments that are too large, or that the real one lacks, and can choose the wrong order."], "caution": "Some of these results are doubtful; see the notes after them.", "values": {"curie_temperature_K": 180, "mean_field_temperature_K": 248, "curie_weiss_temperature_K": 151, "model_keeps_the_order": true, "magnon_bandwidth_meV": 221, "mean_spins_within_spheres_μB": {"V2": 0.27, "Co": 1.19}, "chief_couplings": [{"pair": "V2–Co", "distance_Å": 2.5, "neighbours": 2, "spins": "opposed", "J_meV": -3.8}, {"pair": "V2–Co", "distance_Å": 4.84, "neighbours": 4, "spins": "opposed", "J_meV": -1.2}, {"pair": "V2–Co", "distance_Å": 4.9, "neighbours": 4, "spins": "opposed", "J_meV": -0.6}, {"pair": "Co–Co", "distance_Å": 2.95, "neighbours": 2, "spins": "parallel", "J_meV": 17.1}, {"pair": "Co–Co", "distance_Å": 4.22, "neighbours": 2, "spins": "parallel", "J_meV": 2.4}, {"pair": "Co–Co", "distance_Å": 5.15, "neighbours": 4, "spins": "parallel", "J_meV": 3.0}, {"pair": "V2–V2", "distance_Å": 2.96, "neighbours": 4, "spins": "parallel", "J_meV": -1.1}, {"pair": "V2–V2", "distance_Å": 4.04, "neighbours": 1, "spins": "parallel", "J_meV": -0.37}, {"pair": "V2–V2", "distance_Å": 4.18, "neighbours": 4, "spins": "parallel", "J_meV": 0.45}]}, "structure": {"cell": {"a": 4.219, "b": 12.23, "c": 2.949}, "sites": [["V", "2a", 0, 0, 0], ["V", "4i", 0, 0.3349, 0], ["V", "4j", 0, 0.1651, 0.5], ["Co", "2c", 0.5, 0, 0.5]], "relaxed_in": "r²SCAN", "starting_structure": "a calculated one from the Alexandria database"}, "ground_state": {"method": "r²SCAN", "program": "dft", "energy_above_hull_meV_per_atom": 30, "magnetic_order": "ferrimagnetic"}, "notes_on_the_results": {"notes": ["In this calculation it is a metal. The moment on V3 (0.11 μB) counts as induced, and not as a spin.", "All of one atom's couplings add up to: V2 +11.2, Co +88.0 meV. In such a sum each counts as positive where it favours this order. The model fades them out between 7 and 14 Å, and each sum is of the faded ones, though the chief couplings are given whole. In the model, parallel spins lie 20 meV per spin above this order, with the structure held.", "In the model this order is stable against every small turn, so no spiral, canting or other order lies lower.", "Moments this small change their size as they turn, which the model leaves out, so the temperatures may be wrong by a factor of two or more. In a ferrimagnet the Curie–Weiss temperature describes only the susceptibility far above the transition, and says little about the transition itself.", "The magnons are from linear spin-wave theory without anisotropy, and the stiffness D of ħω = Dq² is 3000 meV Å², the geometric mean of three principal values that run from 2300 to 3800. That is an exchange stiffness A of 3.3 pJ/m. The stiffness is for the crystal's own net moment, which is 0.32 times the sum of the model's spins. With the two so far apart, neither stiffness is given as a value. The higher magnons would be broadened by the electrons' spin flips. The model holds these small moments at a fixed size, so its magnons may be far off.", "The remaining notes are on the crystal's structure and ground state.", "Another structure of this formula, one from Alexandria in space group Cmmm too but with its atoms arranged differently, lies 8 meV per atom below the crystal."]}, "run_times": {"this_property": ["r²SCAN single point (6 atoms, 243 k-points, spin-polarised, light settings): 10 s on 4 vCPUs (Intel Xeon).", "r²SCAN single point with exchange couplings (6 atoms, 1,152 k-points, spin-polarised): 28 min on 16 vCPUs (Intel Xeon).", "UppASD, classical Heisenberg Monte Carlo temperature scan with the model's ground state and spin waves (3 spins and 690 couplings per cell, supercells of some thousands of spins): 34 s on 16 vCPUs (AMD EPYC).", "Together these used 7.5 vCPU-hours."]}}